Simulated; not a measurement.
{"material": "amorphous Si₇₅Al₁₃Y₁₂ oxynitride with 37% N", "family": "silicate glasses and oxynitrides", "design": {"base": "Si", "second": "Al", "second_percent": 13, "third": "Y", "third_percent": 12, "fourth": null, "fourth_percent": 0, "nitrogen": 37}, "nominal_atomic_percent": {"Al": 5.03, "N": 22.67, "O": 38.6, "Si": 29.04, "Y": 4.65}, "method": "The learned potential PET-MAD-S 1.6 cooled 6 melts of about 100 atoms (starting temperature 3800 to 4300 K) at 85 to 95 K/ps, with its pressure corrected to DFT's, to 45% of their starting temperature, and then to 300 K in a few ps. r²SCAN+rVV10 then relaxed each glass's atoms and volume at 0 K. Springs kept the hot anions from pairing. So fast a quench leaves more disorder than a real glass has, and the composition may really crystallise or unmix. VASP then calculated the cells in r²SCAN+rVV10 at one k-point, without spin. A cell counts as relaxed if no force is over 0.15 eV/Å. A learned potential proposes how the ions follow a strain or a field, and directions in which it slides are pinned. That can leave one cell's modulus a fifth too high. The moduli are Voigt's averages, an upper bound. Neighbours are counted within 1.32 times the cation's usual distance to its three nearest anions, and their means are over the cations. The mean bond length averages each kind of bond's median. The formation energy is from the elements' crystals and molecules, whose runs had their own cutoff and k-meshes, with no correction. The electrons' responses are plain r²SCAN's. The spectrum is of independent electrons on a finer mesh, with the empty bands raised by HSE06's shift. Tauc's line is fitted where α is 30,000 to 200,000 per cm, and no gap is given where it ends well below the cells' lowest transitions. The index is at 633 nm, from ε∞ in a finite field, with that spectrum's dispersion.", "check_against_measurements": {"summary": "Against measurements on dense films and bulk glasses of oxides and oxynitrides, this method's mean error, and its root-mean-square error in a change, were: density 1% low and 5% (45 cases); Young's modulus 18% low and 21% (29 cases); index 1% high and 3% (34 cases); dielectric constant κ 3% low and 37% (76 cases); Tauc gap 13% low and 23% (31 cases, and 1 with no value). Over amorphous materials of all sorts, they were 1% high and 2% for 50 bond lengths, and 1% high and 13% for 53 coordination numbers. No formation energy or thermal conductivity was compared.", "properties": {"density": {"bar": "met", "least_change_taken_as_resolved": "12%"}, "Young's modulus": {"bar": "missed, with an error in a change of 21% (23% among films), against a bar of 11% and 64% for predicting no change", "least_change_taken_as_resolved": "26%"}, "refractive index": {"bar": "missed, with an error in a change of 4.1% among films, against a bar of 3.5% and 19% for predicting no change", "least_change_taken_as_resolved": "7%"}, "dielectric constant κ": {"bar": "missed, with an error in a change of 37% (45% among films), against a bar of 15% and 90% for predicting no change", "least_change_taken_as_resolved": "45%"}, "Tauc gap": {"bar": "missed, with an error in a change of 23%, against a bar of 9% and 39% for predicting no change", "least_change_taken_as_resolved": "26%"}, "mean bond length": {"bar": "missed, with an error in a change of 2.7% among films, against a bar of 2% and 22% for predicting no change", "least_change_taken_as_resolved": "4%"}, "mean coordination number": {"bar": "missed, with an error in a change of 13% (15% among films), against a bar of 10% and 69% for predicting no change", "least_change_taken_as_resolved": "17%"}}}, "density_g_per_cm3": {"mean": 3.127, "standard_error": 0.021, "cells": 6}, "youngs_modulus_gpa": {"mean": 138.92, "standard_error": 3.93, "cells": 6}, "refractive_index": {"mean": 1.786, "standard_error": 0.006, "cells": 4}, "static_dielectric_constant": {"mean": 7.807, "standard_error": 0.188, "cells": 4}, "tauc_gap_ev": {"mean": 5.037, "standard_error": 0.184, "cells": 4}, "mean_coordination": {"mean": 4.289, "standard_error": 0.033, "cells": 6}, "mean_bond_length_angstrom": {"mean": 1.818, "standard_error": 0.008, "cells": 6}, "formation_energy_ev_per_atom": {"mean": -2.327, "standard_error": 0.012, "cells": 6}, "reuss_lower_bound_on_youngs_modulus_gpa": 123.152, "neighbours": {"Al": {"N": {"number": 1.567, "median_distance_angstrom": 1.865}, "O": {"number": 2.533, "median_distance_angstrom": 1.779}}, "N": {"Al": {"number": 0.346, "median_distance_angstrom": 1.865}, "Si": {"number": 2.412, "median_distance_angstrom": 1.722}, "Y": {"number": 0.419, "median_distance_angstrom": 2.487}}, "O": {"Al": {"number": 0.329, "median_distance_angstrom": 1.779}, "Si": {"number": 1.593, "median_distance_angstrom": 1.635}, "Y": {"number": 0.515, "median_distance_angstrom": 2.334}}, "Si": {"N": {"number": 1.885, "median_distance_angstrom": 1.722}, "O": {"number": 2.115, "median_distance_angstrom": 1.635}}, "Y": {"N": {"number": 2.036, "median_distance_angstrom": 2.487}, "O": {"number": 4.25, "median_distance_angstrom": 2.334}}}, "spectrum": {"note": "Near and below the gap it includes the defect states that so fast a quench leaves.", "photon_energy_ev": [4.0, 4.5, 5.0, 5.5, 6.0, 6.5, 7.0, 7.5, 8.0], "epsilon_2": [0.0, 0.005, 0.035, 0.134, 0.318, 0.569, 0.947, 1.325, 1.78]}, "notes_on_the_results": {"remarks": ["HSE06's highest filled and lowest empty levels at Γ, which may be a defect's, lie 4.00, 4.78, 4.71, 4.50 eV apart in the cells. It puts the six levels on each side of the gap 1.00 eV further apart, on average, than r²SCAN does.", "Tauc's line is fitted to the cells' mean r²SCAN spectrum of independent electrons, raised by that much, where α is 30,000 to 200,000 cm⁻¹. α first reaches 10,000 cm⁻¹ at 5.25 eV and 100,000 cm⁻¹ at 6.60 eV.", "The cells' own indices are 1.777, 1.782, 1.780, 1.805, and those cells' mean density is 3.118 g/cm³."]}, "run_times": ["melt and quench on the learned potential PET-MAD-S 1.6 (with VASP's single points, to correct its pressure), 6 runs (98 to 103 atoms): 6,643 to 6,990 s each on 4 vCPUs (AMD EPYC).", "r²SCAN+rVV10 relaxation in VASP, 6 runs (98 to 103 atoms): 329 to 1,025 s each on 16 vCPUs (AMD EPYC, Intel Xeon).", "r²SCAN response to a field in VASP, 4 runs (98 to 101 atoms): 1,239 to 1,815 s each on 16 vCPUs (AMD EPYC).", "r²SCAN+rVV10 force constants in VASP, 4 runs (98 to 101 atoms): 374 to 586 s each on 16 vCPUs (AMD EPYC, Intel Xeon).", "r²SCAN+rVV10 elastic constants in VASP, 6 runs (98 to 103 atoms): 497 to 1,082 s each on 16 vCPUs (AMD EPYC, Intel Xeon).", "HSE06 levels in VASP, 4 runs (98 to 101 atoms): 97 to 297 s each on 16 vCPUs (AMD EPYC, Intel Xeon).", "r²SCAN optical spectrum in VASP, 4 runs (98 to 101 atoms): 506 to 737 s each on 16 vCPUs (AMD EPYC)."]}